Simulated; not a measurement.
{"material": "amorphous SiO₂/largely crystalline HfO₂ with an oxide layer of 50% Ac and 50% Tl, at 3.6×10¹⁴ cations/cm²", "family": "thinner and thicker dipole layers between amorphous silica and largely crystalline hafnia", "design": {"dopant": "Ac", "codopant": "Tl", "share": 50, "cations": 4}, "added_cations_1e14_per_cm2": {"Ac": 1.81, "Tl": 1.81}, "method": "Learned potentials made this structure. NEP89 quenched the two films, and PET-MAD relaxed them, and then, with every mass set to 25 u, melted the middle of the stack at 5000 K, held it at 3200 K for 4.5 ps, cooled it to 1400 K in 9 ps and then to 100 K, and relaxed it. r²SCAN at 500 eV (PAW, Γ point, dipole correction) then relaxed it for up to 12 steps, towards 0.12 eV/Å. Atoms tagged 0 stayed where the potentials put them, and those tagged 2 moved as one body. The undoped stacks' and crystalline oxides' values were calculated beforehand in the DFT code, with the same PAW files. A threshold shift is the vacuum step of a blank, which is the same stack with a layer of HfO₂, less this stack's. The blank's layer has as many cations as this one. What HSE06 adds to the blank is taken from a blank with eight. No cell was tested for whether bonds still join the silica to the hafnia.", "check_against_measurements": "At this dose the method failed its check. With La, Al and Y, mean shifts from the blank were 0.165 V off, where predicting no shift gives 0.166, though the three came out in the measured order. From the stack with no layer, which wasn't the check's zero, they were 0.05 V off. The measured values were interpolated or scaled from other doses, and the other elements and quantities are unchecked at this one. No measured shift was compared for Ac. No measured shift was compared for Tl.", "limits": "There is no silicon channel, gate metal or fixed charge, and the layer was put at the interface by hand. The potentials have no explicit long-range electrostatics. PET-MAD's energies favour large dipoles more than r²SCAN's do, so it probably exaggerates differences between layers. The slab's free faces can set its gap. The melt's height is fixed by an assumed volume for each oxide, which the added thickness mostly repeats.", "note": "This is one small glass. Its step scatters from glass to glass by 0.6 to 1.2 V, depending on the layer, so only the mean of many is a prediction. A state's shares are as the DFT code divides it among the atoms, and another division would give other shares.", "zero_of_the_shifts": "The blank only adds HfO₂ to HfO₂, which should shift nothing, yet its vacuum step lies 0.21 ± 0.05 V from that of the stack with no layer, for an unknown cause. So the zero of these shifts is unsure by about that much, and those from the blank were mostly more negative than the measured ones.", "threshold_shift_of_all_cells_V": {"mean": -0.551, "standard_error": 0.073, "cells": 127, "mean_from_the_stack_with_no_layer": -0.332}, "r2SCAN": {"vacuum_step_hafnia_less_silica_eV": -1.319, "slab_gap_eV": 4.171, "highest_filled_state_shares": {"Si": 0.0, "O": 0.74, "Hf": 0.03, "Tl": 0.22, "Ac": 0.01}, "lowest_empty_state_shares": {"Si": 0.0, "O": 0.4, "Hf": 0.6, "Tl": 0.0, "Ac": 0.0}, "threshold_shift_V": 0.059, "largest_force_left_eV_per_angstrom": 0.094, "dopants": {"Ac": {"effective_coordination_number": 4.76, "oxygen_bond_angstrom": 2.464, "share_of_its_oxygens_on_Si": 0.5, "share_of_its_oxygens_on_Hf": 0.5}, "Tl": {"effective_coordination_number": 4.87, "oxygen_bond_angstrom": 2.842, "share_of_its_oxygens_on_Si": 0.36, "share_of_its_oxygens_on_Hf": 0.73}}, "Si_O_Si_bridges": 45, "oxygens_on_one_Si": 6, "O_O_bonds": 0}, "structure_from_the_learned_potentials": {"cell_angstrom": [10.5, 10.5, 28.0], "elements": "Si O Si O O O O O O Si O O O O Si Si O Si O Si O O O O Si O Si Si O O Si O O Si Si Si O O O Si O Si O O O Si Si Si Si O O O O O O O O O O O Si Si O O Si O O Si O O O O O O O Hf Hf O O Hf O O O Hf O O Hf O Hf O O Hf O Hf O O Hf Hf O O Hf O O Hf O O O O Hf Hf Hf O O O O O Hf O Hf O O O O O O O O Hf Hf O O O Hf Hf Hf O O O O O O Hf Hf O O Tl O Ac O Tl O Ac", "tags": "00010100001101010001111001111001111101100101001000011001000111011110001111212111112121212121211111221211212122221112212222211211122122121222122211111111", "positions_angstrom": [[9.522, 5.212, 6.435], [1.116, 10.161, 7.646], [8.882, 2.516, 6.428], [1.995, 10.001, 11.991], [2.77, 6.05, 5.603], [8.397, 2.855, 12.41], [8.828, 3.955, 5.652], [6.67, 3.954, 9.001], [2.35, 8.626, 5.721], [1.227, 9.735, 6.056], [9.992, 9.896, 12.637], [9.946, 5.098, 12.52], [7.623, 1.512, 6.161], [4.378, 8.216, 10.137], [9.323, 7.994, 6.375], [3.408, 4.421, 9.164], [2.025, 3.406, 5.34], [4.542, 7.228, 8.886], [2.175, 1.933, 7.391], [3.024, 0.389, 11.111], [8.382, 0.837, 10.674], [0.814, 1.821, 9.573], [2.691, 1.941, 11.504], [5.944, 7.46, 8.067], [6.15, 8.318, 6.687], [4.437, 10.388, 11.657], [10.077, 6.69, 12.295], [9.808, 7.994, 9.533], [2.845, 0.286, 9.5], [8.635, 5.38, 7.803], [1.447, 2.0, 5.934], [6.266, 9.952, 10.004], [6.235, 2.258, 10.957], [9.767, 6.232, 15.137], [9.487, 3.807, 11.682], [1.531, 2.756, 10.709], [1.71, 0.561, 5.213], [4.272, 3.096, 9.456], [6.072, 8.365, 12.202], [3.375, 7.465, 6.171], [9.518, 6.581, 5.593], [7.467, 1.608, 11.808], [7.717, 8.217, 6.267], [4.284, 5.737, 9.504], [3.365, 7.484, 7.796], [2.111, 4.739, 6.317], [0.625, 9.179, 11.788], [8.258, 4.146, 8.778], [6.875, 0.624, 7.328], [3.033, 4.495, 7.612], [9.944, 7.774, 7.881], [7.105, 0.692, 13.036], [0.35, 2.922, 11.795], [5.924, 9.937, 6.78], [8.842, 2.826, 8.026], [8.412, 8.673, 9.924], [4.935, 7.755, 5.716], [0.576, 4.932, 6.815], [10.242, 9.147, 5.687], [0.452, 8.986, 10.152], [7.83, 10.138, 9.738], [5.809, 2.66, 9.451], [5.98, 1.523, 8.32], [9.718, 6.786, 10.677], [5.335, 9.154, 11.056], [9.011, 4.19, 10.205], [9.351, 7.135, 13.762], [1.67, 0.915, 8.543], [10.326, 1.927, 6.057], [8.086, 10.448, 8.173], [2.082, 4.163, 10.107], [0.908, 7.634, 12.364], [1.431, 1.062, 19.114], [6.46, 6.308, 17.083], [1.403, 4.632, 22.782], [1.258, 10.407, 17.344], [8.408, 6.077, 21.252], [8.667, 5.049, 15.261], [5.22, 9.602, 15.482], [10.245, 7.49, 18.471], [10.206, 4.369, 17.336], [5.006, 1.008, 19.127], [6.651, 2.241, 20.776], [10.236, 2.733, 18.675], [1.396, 2.188, 22.72], [3.195, 5.961, 17.045], [3.152, 3.484, 22.359], [9.953, 9.416, 18.154], [6.653, 3.491, 22.363], [1.652, 3.499, 18.465], [4.906, 9.882, 22.779], [3.255, 2.243, 18.607], [10.15, 7.484, 20.761], [3.071, 7.258, 18.585], [1.339, 2.96, 15.222], [8.384, 1.158, 19.139], [8.475, 0.099, 17.354], [5.157, 10.246, 17.303], [6.656, 10.211, 20.966], [8.409, 9.889, 22.777], [6.691, 2.452, 18.68], [3.156, 4.955, 20.967], [3.242, 0.629, 17.259], [6.469, 7.524, 18.647], [10.152, 10.21, 20.955], [3.587, 3.41, 16.782], [3.151, 2.234, 20.771], [9.475, 7.015, 16.6], [4.906, 0.825, 21.257], [10.156, 8.738, 22.345], [1.404, 0.822, 21.244], [10.145, 2.238, 20.765], [1.725, 8.47, 17.736], [7.09, 9.153, 17.75], [4.643, 8.589, 18.368], [8.404, 2.196, 22.728], [4.906, 6.073, 21.256], [6.613, 3.794, 17.03], [3.157, 8.736, 22.349], [6.666, 7.489, 20.77], [3.16, 7.482, 20.766], [3.158, 10.207, 20.958], [4.9, 4.634, 22.787], [1.302, 6.352, 19.134], [4.9, 3.538, 18.989], [1.405, 7.441, 22.714], [4.872, 6.179, 19.132], [1.604, 4.385, 16.484], [8.227, 5.058, 17.23], [8.416, 7.445, 22.727], [6.655, 4.962, 20.973], [8.372, 3.676, 18.829], [8.404, 0.829, 21.25], [1.405, 6.068, 21.248], [4.908, 4.82, 17.471], [4.899, 2.191, 22.733], [10.172, 1.407, 17.135], [4.911, 7.442, 22.725], [8.405, 4.639, 22.784], [10.155, 4.956, 20.963], [8.409, 6.538, 18.968], [6.661, 8.739, 22.355], [10.151, 3.485, 22.355], [1.407, 9.882, 22.77], [1.304, 10.338, 15.392], [3.571, 1.762, 14.722], [6.672, 1.136, 17.112], [7.136, 9.105, 14.125], [8.719, 10.396, 15.418], [2.714, 8.238, 14.614], [0.837, 5.855, 15.205], [10.297, 1.268, 14.255]]}, "structure_after_r2SCAN": {"cell_angstrom": [10.5, 10.5, 28.0], "elements": "Si O Si O O O O O O Si O O O O Si Si O Si O Si O O O O Si O Si Si O O Si O O Si Si Si O O O Si O Si O O O Si Si Si Si O O O O O O O O O O O Si Si O O Si O O Si O O O O O O O Hf Hf O O Hf O O O Hf O O Hf O Hf O O Hf O Hf O O Hf Hf O O Hf O O Hf O O O O Hf Hf Hf O O O O O Hf O Hf O O O O O O O O Hf Hf O O O Hf Hf Hf O O O O O O Hf Hf O O Tl O Ac O Tl O Ac", "tags": "00010100001101010001111001111001111101100101001000011001000111011110001111212111112121212121211111221211212122221112212222211211122122121222122211111111", "positions_angstrom": [[9.522, 5.212, 6.435], [1.116, 10.161, 7.646], [8.882, 2.516, 6.428], [1.941, 10.06, 11.972], [2.77, 6.05, 5.603], [8.38, 2.883, 12.391], [8.828, 3.955, 5.652], [6.67, 3.954, 9.001], [2.35, 8.626, 5.721], [1.227, 9.735, 6.056], [9.913, 9.777, 12.523], [10.03, 5.09, 12.452], [7.623, 1.512, 6.161], [4.336, 8.256, 10.091], [9.323, 7.994, 6.375], [3.404, 4.428, 9.164], [2.025, 3.406, 5.34], [4.542, 7.228, 8.886], [2.175, 1.933, 7.391], [3.014, 0.4, 11.098], [8.373, 0.895, 10.632], [0.81, 1.819, 9.562], [2.706, 1.961, 11.475], [5.944, 7.46, 8.067], [6.15, 8.318, 6.687], [4.414, 10.379, 11.644], [10.128, 6.679, 12.213], [9.821, 8.008, 9.514], [2.852, 0.294, 9.487], [8.635, 5.38, 7.803], [1.447, 2.0, 5.934], [6.274, 9.957, 10.007], [6.205, 2.268, 10.958], [9.788, 6.19, 14.989], [9.492, 3.802, 11.663], [1.527, 2.761, 10.692], [1.71, 0.561, 5.213], [4.267, 3.103, 9.438], [6.014, 8.284, 12.13], [3.375, 7.465, 6.171], [9.518, 6.581, 5.593], [7.453, 1.627, 11.792], [7.717, 8.217, 6.267], [4.278, 5.744, 9.512], [3.365, 7.484, 7.796], [2.111, 4.739, 6.317], [0.63, 9.15, 11.732], [8.258, 4.146, 8.778], [6.875, 0.624, 7.328], [3.033, 4.495, 7.612], [9.944, 7.774, 7.881], [7.12, 0.68, 12.996], [0.335, 2.885, 11.768], [5.924, 9.937, 6.78], [8.842, 2.826, 8.026], [8.445, 8.705, 9.939], [4.935, 7.755, 5.716], [0.576, 4.932, 6.815], [10.242, 9.147, 5.687], [0.5, 8.971, 10.094], [7.835, 10.157, 9.742], [5.802, 2.664, 9.445], [5.98, 1.523, 8.32], [9.733, 6.778, 10.616], [5.312, 9.154, 11.027], [9.024, 4.196, 10.191], [9.36, 7.122, 13.644], [1.67, 0.915, 8.543], [10.326, 1.927, 6.057], [8.086, 10.448, 8.173], [2.07, 4.174, 10.098], [0.968, 7.606, 12.276], [1.435, 1.032, 18.916], [6.475, 6.264, 16.887], [1.412, 4.605, 22.577], [1.272, 10.36, 17.146], [8.417, 6.05, 21.047], [8.674, 5.019, 15.09], [5.184, 9.521, 15.313], [10.27, 7.458, 18.296], [10.218, 4.303, 17.14], [5.019, 0.976, 18.932], [6.66, 2.214, 20.571], [10.251, 2.679, 18.467], [1.405, 2.161, 22.514], [3.218, 5.923, 16.84], [3.16, 3.457, 22.153], [9.967, 9.371, 17.99], [6.662, 3.464, 22.158], [1.665, 3.46, 18.273], [4.915, 9.855, 22.574], [3.267, 2.207, 18.4], [10.158, 7.457, 20.556], [3.084, 7.212, 18.369], [1.381, 2.917, 15.044], [8.399, 1.124, 18.951], [8.485, 0.039, 17.187], [5.166, 10.196, 17.104], [6.665, 10.184, 20.76], [8.418, 9.862, 22.571], [6.699, 2.41, 18.473], [3.165, 4.928, 20.762], [3.254, 0.586, 17.08], [6.474, 7.479, 18.441], [10.161, 10.183, 20.75], [3.613, 3.36, 16.594], [3.16, 2.207, 20.566], [9.493, 6.963, 16.446], [4.915, 0.798, 21.051], [10.165, 8.71, 22.14], [1.412, 0.795, 21.039], [10.153, 2.211, 20.56], [1.728, 8.422, 17.549], [7.092, 9.099, 17.538], [4.654, 8.542, 18.177], [8.413, 2.169, 22.523], [4.915, 6.046, 21.05], [6.63, 3.748, 16.836], [3.166, 8.709, 22.144], [6.675, 7.462, 20.565], [3.168, 7.455, 20.561], [3.167, 10.18, 20.753], [4.909, 4.607, 22.582], [1.322, 6.306, 18.938], [4.912, 3.505, 18.794], [1.414, 7.414, 22.509], [4.884, 6.134, 18.929], [1.629, 4.343, 16.289], [8.245, 5.012, 17.06], [8.424, 7.418, 22.522], [6.664, 4.934, 20.768], [8.383, 3.631, 18.641], [8.412, 0.802, 21.045], [1.414, 6.041, 21.043], [4.926, 4.774, 17.27], [4.908, 2.164, 22.527], [10.184, 1.356, 16.933], [4.92, 7.414, 22.52], [8.414, 4.612, 22.578], [10.163, 4.928, 20.757], [8.419, 6.492, 18.782], [6.67, 8.712, 22.15], [10.16, 3.458, 22.149], [1.416, 9.855, 22.564], [1.355, 10.285, 15.212], [3.631, 1.737, 14.504], [6.687, 1.09, 16.919], [7.223, 8.996, 13.993], [8.761, 10.293, 15.287], [2.866, 8.273, 14.479], [0.85, 5.809, 15.034], [10.288, 1.218, 14.108]]}, "run_times": ["melt and quench of 2 cells with the learned potential PET-MAD, 64 runs (152 atoms): 2,760 to 8,044 s each on 4 vCPUs (AMD EPYC).", "r²SCAN relaxation, 127 runs (152 atoms): 263 to 1,882 s each on 16 vCPUs (AMD EPYC, Intel Xeon).", "HSE06 single point, 4 runs (152 atoms): 665 to 1,235 s each on 16 vCPUs (AMD EPYC, Intel Xeon)."]}